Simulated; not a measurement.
{"formula": "Ba5I2O12", "space_group": "Pnma", "property": "Bader charges", "method": {"name": "r²SCAN, with Bader's analysis of the density", "program": "our DFT code", "known_error": "In our tests on over 100 crystals, our DFT code's and VASP's mean charges of an element differed by 0.01 e in the median, and by about 0.3 e at most, in perchlorates, where our DFT code's match a calculation with all the electrons."}, "notes": ["A Bader charge is not an oxidation state: in a salt it's usually smaller, and in an alloy it also counts how the atoms share the space.", "Our own script averages the atoms' charges, and gives any maximum of the density on a bond between two like atoms of a non-metal or metalloid to those atoms.", "The values leave out spin–orbit coupling.", "The remaining notes are on the crystal's structure and ground state.", "The gap in r²SCAN is typically 20 to 30% too narrow, by our tests."], "structure": {"cell": {"a": 19.851, "b": 5.904, "c": 10.619}, "sites": [["Ba", "4c", 0.0478, 0.25, 0.0885], ["Ba", "4c", 0.1403, 0.25, 0.3842], ["Ba", "4c", 0.1996, 0.25, 0.7413], ["Ba", "4c", 0.3421, 0.25, 0.4775], ["Ba", "4c", 0.4273, 0.25, 0.0929], ["I", "4c", 0.0135, 0.25, 0.7497], ["I", "4c", 0.2391, 0.25, 0.1028], ["O", "4c", 0.0762, 0.25, 0.6143], ["O", "4c", 0.1728, 0.25, 0.9773], ["O", "4c", 0.3039, 0.25, 0.2339], ["O", "4c", 0.4556, 0.25, 0.6072], ["O", "8d", 0.0364, 0.5216, 0.3323], ["O", "8d", 0.064, 0.019, 0.8302], ["O", "8d", 0.1892, 0.0233, 0.1855], ["O", "8d", 0.212, 0.5228, 0.5191]], "relaxed_in": "r²SCAN", "starting_structure": "a calculated one from the Materials Project"}, "values": {"mean_charges_e": {"Ba": 1.63, "I": 3.6, "O": -1.28}, "mean_basin_volumes_Å3": {"Ba": 23.5, "I": 8.3, "O": 14.7}}, "ground_state": {"method": "r²SCAN", "program": "our DFT code", "energy_above_hull_meV_per_atom": 0, "magnetic_order": "none"}, "run_times": {"this_property": ["Our DFT code, r²SCAN single point with Bader charges (76 atoms, 36 k-points): 2.2 min on 16 vCPUs (Intel Xeon)."]}}